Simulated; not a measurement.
{"formula": "UCuPO", "space_group": "P4/nmm", "property": "phonon spectrum", "method": {"name": "harmonic phonons by finite displacements in r²SCAN", "program": "The DFT code for the forces and phonopy 4.13 for the interpolation, with our own scripts for the force constants and sums"}, "notes": ["The force constants are from frozen waves at 6 distinct wavevectors, on a superlattice that is at least 7 Å across.", "The zone's boundary is listed only where a wave doubles the cell.", "The dispersion's lines are in the reciprocal axes of the conventional cell, and run from Γ up to the wave that doubles the primitive cell. A point with * is interpolated, which is least sure for the lowest branches, and can make a real mode imaginary. On a superlattice under 10 Å across, a low mode with * can be off by half or more, as one was in our test of HfVGe. Without the LO–TO splitting, its longitudinal modes may be too low at ζ = 0, and any interpolated point is less sure.", "A negative frequency is an imaginary one.", "The vibrations are calculated without spin–orbit coupling, which can shift them with such heavy atoms.", "The remaining notes are on the crystal's structure and ground state.", "A partly filled 5f shell has several states in r²SCAN, and a calculation can end in one that is up to 0.1 eV per atom above the lowest, with another gap and another ranking of the magnetic orders.", "The ground state's moments on uranium are the spins alone, without the orbital moments that spin–orbit coupling brings. The real moments on uranium, and their order, may be quite different, or they may vanish.", "r²SCAN puts the filled 5f levels of uranium too high and the empty ones too low, so the real gap may be much wider than r²SCAN's.", "With spin–orbit coupling a gap in r²SCAN is usually too narrow, so it needn't be nearer the real one than the gap without.", "r²SCAN can choose the wrong magnetic order, or give one to a crystal that really has none."], "caution": "Some of these results are doubtful; see the notes after them.", "values": {"has_imaginary_modes": null, "most_imaginary_frequency_cm-1": null, "most_imaginary_at": null, "highest_frequency_cm-1": null, "optical_frequencies_at_gamma_cm-1": null, "frequencies_at_zone_boundary_cm-1": null, "dispersion_cm-1": null, "density_of_states": null, "mean_frequency_cm-1": null, "zero_point_energy_meV_per_atom": null, "vibrational_entropy_J_per_K_mol_atoms": null, "isochoric_heat_capacity_J_per_K_mol_atoms": null}, "structure": {"origin_choice": 2, "cell": {"a": 3.787, "c": 8.282}, "sites": [["U", "2c", 0.25, 0.25, 0.3355], ["Cu", "2a", 0.75, 0.25, 0], ["P", "2c", 0.25, 0.25, 0.8282], ["O", "2b", 0.75, 0.25, 0.5]], "relaxed_in": "r²SCAN", "starting_structure": "a measured one from the Crystallography Open Database"}, "ground_state": {"method": "r²SCAN", "program": "dft", "energy_above_hull_meV_per_atom": 0, "magnetic_order": "antiferromagnetic"}, "notes_on_the_results": {"notes": ["Harmonic force constants are symmetric, but those from this crystal's frozen waves depart from that by up to 3.1 eV/Å², where under 0.01 is usual. So the waves' forces are unsound, perhaps because the electrons didn't keep one state as the atoms moved, and they don't show whether the crystal would distort. None of the spectrum's numbers counts as a value.", "With so small a gap the electrons are smeared by 0.15 eV, as a metal's are, which can put some of them across it.", "The band gap in r²SCAN is too small for Born charges, so the LO–TO splitting is left out near Γ, and the top of each band of modes may be too low. So may the highest frequency, and any gap between the bands may be too wide or not be real.", "There are imaginary modes at 6 of the 6 wavevectors that were calculated. The lowest calculated mode is 680i cm⁻¹ at A. It has 99% of its kinetic energy on O, and moves the atoms mostly perpendicular to c. O moves furthest.", "The sums over the modes don't count as values, since they need every mode to be real. With every imaginary mode, which is 8.0% of all, taken as a real one of the same size, the sums over the zone give a mean frequency of 230 cm⁻¹, a zero-point energy of 42.9 meV per atom, and at 298 K an entropy of 28.3 and a heat capacity of 22.0 J/(K·mol of atoms).", "In a magnet with a gap, an imaginary mode of over half the spectrum's highest frequency may mean that the electrons' calculated state is itself unstable, or nearly so, to another order of charges or orbitals. Its size may then be far off, and it needn't show that the real crystal distorts.", "The forces are those of its calculated antiferromagnetic order at 0 K."], "on_the_method": {"known_error": "This calculation's forces are unsound, so the errors that the method had in our tests don't apply to it."}}, "run_times": {"this_property": ["r²SCAN single point (8 atoms, 800 k-points, spin-polarised): 2.2 min on 4 vCPUs (AMD EPYC).", "r²SCAN single point, 9 runs (spin-polarised): from 6.2 min to 14 min (both of those: 8 atoms, 800 k-points) on 16 vCPUs (AMD EPYC), summing to 1.7 h.", "r²SCAN single point, 14 runs (16 atoms, 400 k-points, spin-polarised): 14 to 42 min each on 32 vCPUs, summing to 5.9 h.", "r²SCAN single point, with its SCF unconverged, 25 runs (16 atoms, 400 k-points, spin-polarised): 13 to 46 min each on 16 vCPUs (AMD EPYC), summing to 9.1 h.", "phonopy, phonon spectrum and thermal properties from given force constants (8 atoms): 2 s on 4 vCPUs (AMD EPYC).", "phonopy, phonon density of states from given force constants (8 atoms): 2 s on 4 vCPUs (AMD EPYC).", "phonopy, phonon dispersion from given force constants (8 atoms): 1 s on 4 vCPUs (AMD EPYC).", "Together these used 361 vCPU-hours."]}}